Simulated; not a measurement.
{"subject": "A step of wet etching: the Si–Ge bond of Si(GeH₃)₂F–GeH₃, attacked in water by water, with 3 further water molecules", "context": "The cluster is a free molecule that stands for one site of SiGe, with no lattice to hold it. The etchant is met in rinses and every aqueous bath. Clusters and etchants are crossed systematically, so this needn't be a workable etch, and one step's rate isn't a film's etch rate.", "cluster_smiles": "F[Si:1]([GeH3])([GeH3])[GeH3:2]", "etchant_smiles": "[OH2:3]", "numbered_atoms": "1 is the centre, 2 leaves it, and 3 or an atom like it attacks. Protons on N, O, S and halogens are free to move, so the names are of the starting forms.", "total_charge": 0, "method": {"search": "A learned potential (OrbMol-v2), with a correction for the solvent that we fitted to DFT, searched at random for the complexes, intermediates and saddles, with protons passing directly or by way of the other molecules. It kept only paths on which the named etchant breaks the named bond, though a water may bind the centre too, and which leave the cluster's other bonds whole. So an attack by another of the molecules, on another bond or on a capping group may be faster. Most of that search ran on a quicker network that we taught to copy the potential, which then refined the lowest. All structures are closed shells, so no path by way of radicals, or of the solid's own electrons and holes, was searched.", "structures_and_vibrations": "B3LYP-D4 in PySCF, in a C-PCM continuum of water with SMD's radii (but at least 2 Å for metals), then converged the lowest candidates, followed each saddle downhill to both its ends by relaxations in short steps, and gave the vibrations, by differences of its forces. Its basis is def2-SVP on H to F, and def2-TZVP on heavier atoms without the main groups' f functions, with diffuse functions on N, chalcogens and halogens. Every structure, vibration and energy here is from DFT or beyond. ", "energies": "Final energies are single points by PySCF, in the def2-TZVPD basis with density fitting, in SMD's continuum of water at 25 °C, with SMD18's radii for Br and I and at least 2 Å for each metal. Elements past Kr have def2's scalar-relativistic core potentials, and there is no other relativity, no spin–orbit coupling and no counterpoise correction. The second continuum is C-PCM, with 1.2 times the van der Waals radii (1.32 Å for H, and at least 2.4 Å for metals) and no surface tensions. The values in a vacuum are on the same structures. There most ions with two or more negative charges don't bind their last electrons, which only the basis holds in. CCSD(T) is a composite estimate of its basis limit in a vacuum, with ωB97M-V's solvation energy added: Hartree–Fock in quadruple zeta, MP2's correlation extrapolated from triple and quadruple zeta (both by PySCF), and Psi4's DLPNO-CCSD(T) less its local MP2 in triple zeta, with its normal cut-offs, but for a tight one on pairs and looser ones on triples. The bases are jun-cc-pV(n+d)Z for H, B to F and Al to Cl, cc-pwCVnZ for the d block, and aug-cc-pwCVnZ less its highest diffuse shell for the heavier p block, with core potentials from Cu on. The d block's outer cores and the heavier p block's d shells are correlated, and other cores are frozen. On 14 small reactions of ours, the local approximation was 0.014 eV (0.6% of their mean size) from canonical CCSD(T) on average, and at most 0.04 eV (3%), and bound every complex a little too weakly.", "charges_and_bond_orders": "Charges, Wiberg's bond orders (both in intrinsic atomic orbitals) and frontier levels are ωB97M-V's in SMD. Atoms are numbered by their lines in that point's own structure, and angles are in degrees.", "free_energies": "A free energy adds to each method's energy the zero-point and thermal terms of a rigid rotor and harmonic oscillator, with Grimme's free-rotor entropy for soft modes, at 1 mol/L. Each state is the lowest arrangement that was found for it, with no symmetry number or entropy of conformers, so values are for one bond. Changes of conformer and of hydrogen bonds, the moves of protons away from an intermediate's centre or within the reactants' and products' complexes, and a metal's uptake of water are all taken to be fast.", "barriers_and_rates": "The barrier is the largest rise in free energy along the path, from the separate reactants, their complex, or any intermediate that is reached before that rise's top. B3LYP-D4, with estimated thermal terms, judges which minima off the path are so reached. But where such a minimum seemed deep enough to raise the barrier, and its way in lay within about 30 kJ/mol of that top, ωB97M-V at 25 °C settles it for all methods. Every method's barrier is along the path that is lowest by ωB97M-V, which needn't be its own lowest. Rates are Eyring's, with no tunnelling or recrossing. The continuum is that of pure water at 25 °C at every temperature, which is a rough stand-in for a hot or concentrated bath, and its own entropy is counted in the energy. Bringing molecules together costs a gas's entropy here, so a barrier from the separate reactants probably grows too fast with temperature, by roughly 15 kJ/mol in 100 K, and these rates give no reliable activation energy."}, "known_errors": "These calculations missed their check against measurements, in every method. On 31 measured rates of molecules in water, ωB97M-V's barriers are 13 kJ/mol (17%) off on average, which is over a hundredfold in rate. It orders 49 of 53 clearly different pairs of molecules' rates rightly, but its differences are about as far off as the measured ones are large. Against 19 etch rates of Si, Ge and their compounds, each taken as one site's barrier, it's 27 kJ/mol (30%) off, and orders only 16 of 21 clear pairs rightly, so it doesn't predict selectivities. Its 22 activation energies are 30 kJ/mol (51%) too low on average. No molecule tested an oxidation, fluoride's attack on Si, or any bond of Si or Ge but Si–O, and nothing tested HfO₂, ZrO₂, a low-k film or any III–V compound but AlN. For bonds of Ge, ωB97M-V rightly makes SiGe slower than Si in TMAH, but with a barrier 40 kJ/mol (46%) too high. That of Ge in H₂O₂ is 57 (83%) too high, which wrongly makes it slower than Si there, though it really etches far faster. In our own tests, three new searches in place of the one, with an earlier and less thorough way of following them up, moved 102 barriers by 4 kJ/mol (6%) on average, 13 of them by over 10, and by at most 26. Converging and vibrating the structures again in a triple-zeta basis on every atom moved 21 smaller cases' barriers by 1.2 kJ/mol (1.4%) on average, and by at most 4. The forces leave out the grid's response. Adding it, on a finer grid, moved 34 structures' free energies by 0.3 kJ/mol on average (0.4% of a typical barrier), and by at most 3.", "separate_reactants": {"about": "The zero of every level is the cluster alone at 1 mol/L, and the etchant together with its waters at 13.8 mol/L, which is pure water's 55.3 shared among such clusters, each in the continuum.", "cluster": {"centre": "Si2", "centre's_charge": 0.66, "centre's_neighbours": [{"atoms": "Si2–Ge5", "group": "GeH₃, which leaves", "length_ang": 2.396, "bond_order": 0.96, "charge": 0.22}, {"atoms": "Si2–F1", "group": "F", "length_ang": 1.655, "bond_order": 0.59, "charge": -0.59, "hydrogen_bonds_accepted": 0, "angle_from_the_leaving_atom": 107}, {"atoms": "Si2–Ge3", "group": "GeH₃", "length_ang": 2.396, "bond_order": 0.96, "charge": 0.22, "angle_from_the_leaving_atom": 111}, {"atoms": "Si2–Ge4", "group": "GeH₃", "length_ang": 2.395, "bond_order": 0.96, "charge": 0.22, "angle_from_the_leaving_atom": 112}], "highest_filled_eV": -9.369, "lowest_empty_eV": 0.853}, "etchant_with_its_waters": {"molecules": "4 H₂O", "highest_filled_eV": -11.552}}, "mechanism": "associative: the centre takes a new group, and the bond breaks afterwards", "lowest_path_found": [{"point": "the reactants' complex", "molecules": "Ge₃SiH₉F + 4 H₂O", "free_energy_at_25_C_kJ_per_mol": {"ωB97M-V": 19.0, "PBE0-D3(BJ)": 23.0, "r²SCAN-D4": 21.8, "LC-ωPBE-D3(BJ)": 20.3, "ωB97M-V in C-PCM": 22.2}, "energy_without_thermal_terms_by_ωB97M-V_kJ_per_mol": -30.8, "centre": "Si2", "centre's_charge": 0.66, "centre's_neighbours": [{"atoms": "Si2–Ge5", "group": "GeH₃, which leaves", "length_ang": 2.399, "bond_order": 0.96, "charge": 0.22}, {"atoms": "Si2–F1", "group": "F", "length_ang": 1.672, "bond_order": 0.55, "charge": -0.61, "hydrogen_bonds_accepted": 0, "angle_from_the_leaving_atom": 103}, {"atoms": "Si2–Ge3", "group": "GeH₃", "length_ang": 2.397, "bond_order": 0.96, "charge": 0.23, "angle_from_the_leaving_atom": 114}, {"atoms": "Si2–Ge4", "group": "GeH₃", "length_ang": 2.396, "bond_order": 0.96, "charge": 0.23, "angle_from_the_leaving_atom": 114}]}, {"point": "saddle 1", "what": "Between the two ends of its descents, Si2–O6 forms, H20 moves from O6 to O8 and H23 moves from O8 to O9.", "unstable_mode_per_cm": "412i", "that_mode_mostly_changes": ["O8–H23", "O9–H23"], "free_energy_at_25_C_kJ_per_mol": {"ωB97M-V": 71.3, "PBE0-D3(BJ)": 67.5, "r²SCAN-D4": 59.6, "LC-ωPBE-D3(BJ)": 68.0, "ωB97M-V in C-PCM": 76.8}, "energy_without_thermal_terms_by_ωB97M-V_kJ_per_mol": 23.7, "centre": "Si2", "centre's_charge": 0.74, "centre's_neighbours": [{"atoms": "Si2–Ge5", "group": "GeH₃, which leaves", "length_ang": 2.4, "bond_order": 0.94, "charge": 0.18}, {"atoms": "Si2–F1", "group": "F", "length_ang": 1.795, "bond_order": 0.4, "charge": -0.68, "hydrogen_bonds_accepted": 0, "angle_from_the_leaving_atom": 88}, {"atoms": "Si2–Ge3", "group": "GeH₃", "length_ang": 2.4, "bond_order": 0.93, "charge": 0.18, "angle_from_the_leaving_atom": 119}, {"atoms": "Si2–Ge4", "group": "GeH₃", "length_ang": 2.4, "bond_order": 0.93, "charge": 0.18, "angle_from_the_leaving_atom": 120}, {"atoms": "Si2–O6", "group": "OH", "length_ang": 1.901, "bond_order": 0.43, "charge": -0.84, "hydrogen_bonds_accepted": 2, "angle_from_the_leaving_atom": 90}], "other_changing_bonds": [{"atoms": "O6–H20", "length_ang": 1.56, "bond_order": 0.18}, {"atoms": "O8–H20", "length_ang": 1.025, "bond_order": 0.66}, {"atoms": "O8–H23", "length_ang": 1.275, "bond_order": 0.36}, {"atoms": "O9–H23", "length_ang": 1.154, "bond_order": 0.47}]}, {"point": "intermediate 1", "what": "an adduct", "molecules": "Ge₃SiH₁₀OF⁻ + H₃O⁺ + 2 H₂O", "free_energy_at_25_C_kJ_per_mol": {"ωB97M-V": 71.1, "PBE0-D3(BJ)": 68.2, "r²SCAN-D4": 60.7, "LC-ωPBE-D3(BJ)": 68.7, "ωB97M-V in C-PCM": 77.0}, "energy_without_thermal_terms_by_ωB97M-V_kJ_per_mol": 22.8, "centre": "Si2", "centre's_charge": 0.74, "centre's_neighbours": [{"atoms": "Si2–Ge5", "group": "GeH₃, which leaves", "length_ang": 2.4, "bond_order": 0.94, "charge": 0.18}, {"atoms": "Si2–F1", "group": "F", "length_ang": 1.797, "bond_order": 0.4, "charge": -0.68, "hydrogen_bonds_accepted": 0, "angle_from_the_leaving_atom": 87}, {"atoms": "Si2–Ge3", "group": "GeH₃", "length_ang": 2.4, "bond_order": 0.93, "charge": 0.18, "angle_from_the_leaving_atom": 120}, {"atoms": "Si2–Ge4", "group": "GeH₃", "length_ang": 2.401, "bond_order": 0.93, "charge": 0.18, "angle_from_the_leaving_atom": 120}, {"atoms": "Si2–O6", "group": "OH", "length_ang": 1.892, "bond_order": 0.44, "charge": -0.85, "hydrogen_bonds_accepted": 2, "angle_from_the_leaving_atom": 90}], "imaginary_modes_counted_as_real_per_cm": ["6i"]}, {"point": "saddle 2", "what": "Between the two ends of its descents, Si2–Ge5 breaks.", "unstable_mode_per_cm": "42i", "that_mode_mostly_changes": ["Si2–Ge5"], "free_energy_at_25_C_kJ_per_mol": {"ωB97M-V": 81.4, "PBE0-D3(BJ)": 83.3, "r²SCAN-D4": 79.0, "LC-ωPBE-D3(BJ)": 97.8, "ωB97M-V in C-PCM": 94.2}, "energy_without_thermal_terms_by_ωB97M-V_kJ_per_mol": 34.5, "centre": "Si2", "centre's_charge": 1.15, "centre's_neighbours": [{"atoms": "Si2–Ge5", "group": "GeH₃, which leaves", "length_ang": 3.554, "bond_order": 0.1, "charge": -0.37}, {"atoms": "Si2–F1", "group": "F", "length_ang": 1.643, "bond_order": 0.6, "charge": -0.59, "hydrogen_bonds_accepted": 0, "angle_from_the_leaving_atom": 169}, {"atoms": "Si2–Ge3", "group": "GeH₃", "length_ang": 2.402, "bond_order": 0.92, "charge": 0.16, "angle_from_the_leaving_atom": 78}, {"atoms": "Si2–Ge4", "group": "GeH₃", "length_ang": 2.397, "bond_order": 0.93, "charge": 0.19, "angle_from_the_leaving_atom": 80}, {"atoms": "Si2–O6", "group": "OH", "length_ang": 1.681, "bond_order": 0.69, "charge": -0.86, "hydrogen_bonds_accepted": 1, "angle_from_the_leaving_atom": 69}]}, {"point": "intermediate 2", "what": "an intermediate with the bond broken and a new group on the centre", "molecules": "Ge₂SiH₇OF + GeH₃⁻ + H₃O⁺ + 2 H₂O", "free_energy_at_25_C_kJ_per_mol": {"ωB97M-V": 68.6, "PBE0-D3(BJ)": 67.6, "r²SCAN-D4": 60.4, "LC-ωPBE-D3(BJ)": 83.9, "ωB97M-V in C-PCM": 78.3}, "energy_without_thermal_terms_by_ωB97M-V_kJ_per_mol": 31.6, "centre": "Si2", "centre's_charge": 1.17, "centre's_neighbours": [{"atoms": "Si2–Ge5", "group": "GeH₃, which leaves", "length_ang": 4.271, "bond_order": 0, "charge": -0.32}, {"atoms": "Si2–F1", "group": "F", "length_ang": 1.642, "bond_order": 0.59, "charge": -0.59, "hydrogen_bonds_accepted": 0, "angle_from_the_leaving_atom": 107}, {"atoms": "Si2–Ge3", "group": "GeH₃", "length_ang": 2.392, "bond_order": 0.94, "charge": 0.19, "angle_from_the_leaving_atom": 140}, {"atoms": "Si2–Ge4", "group": "GeH₃", "length_ang": 2.398, "bond_order": 0.93, "charge": 0.17, "angle_from_the_leaving_atom": 73}, {"atoms": "Si2–O6", "group": "OH", "length_ang": 1.65, "bond_order": 0.78, "charge": -0.87, "hydrogen_bonds_accepted": 1, "angle_from_the_leaving_atom": 41}]}, {"point": "saddle 3", "what": "Between the two ends of its descents, H20 moves from O6 to Ge5 and H25 moves from O9 to O6.", "unstable_mode_per_cm": "1131i", "that_mode_mostly_changes": ["O6–H20", "Ge5–H20"], "free_energy_at_25_C_kJ_per_mol": {"ωB97M-V": 70.1, "PBE0-D3(BJ)": 64.6, "r²SCAN-D4": 52.3, "LC-ωPBE-D3(BJ)": 79.7, "ωB97M-V in C-PCM": 77.4}, "energy_without_thermal_terms_by_ωB97M-V_kJ_per_mol": 42.7, "centre": "Si2", "centre's_charge": 1.18, "centre's_neighbours": [{"atoms": "Si2–Ge5", "group": "GeH₃, which leaves", "length_ang": 4.179, "bond_order": 0, "charge": -0.13}, {"atoms": "Si2–F1", "group": "F", "length_ang": 1.647, "bond_order": 0.58, "charge": -0.6, "hydrogen_bonds_accepted": 0, "angle_from_the_leaving_atom": 110}, {"atoms": "Si2–Ge3", "group": "GeH₃", "length_ang": 2.396, "bond_order": 0.93, "charge": 0.17, "angle_from_the_leaving_atom": 139}, {"atoms": "Si2–Ge4", "group": "GeH₃", "length_ang": 2.4, "bond_order": 0.92, "charge": 0.15, "angle_from_the_leaving_atom": 74}, {"atoms": "Si2–O6", "group": "OH", "length_ang": 1.628, "bond_order": 0.84, "charge": -0.92, "hydrogen_bonds_accepted": 1, "angle_from_the_leaving_atom": 39}], "other_changing_bonds": [{"atoms": "Ge5–H20", "length_ang": 1.878, "bond_order": 0.51}, {"atoms": "O6–H20", "length_ang": 1.214, "bond_order": 0.41}, {"atoms": "O6–H25", "length_ang": 1.462, "bond_order": 0.22}, {"atoms": "O9–H25", "length_ang": 1.047, "bond_order": 0.61}], "other_imaginary_modes_counted_as_real_per_cm": ["17i"]}, {"point": "the products' complex", "molecules": "Ge₂SiH₇OF + GeH₄ + 3 H₂O", "free_energy_at_25_C_kJ_per_mol": {"ωB97M-V": -62.1, "PBE0-D3(BJ)": -46.8, "r²SCAN-D4": -57.5, "LC-ωPBE-D3(BJ)": -56.9, "ωB97M-V in C-PCM": -55.1}, "energy_without_thermal_terms_by_ωB97M-V_kJ_per_mol": -102.5, "centre": "Si2", "centre's_charge": 1.18, "centre's_neighbours": [{"atoms": "Si2–Ge5", "group": "GeH₄, which leaves", "length_ang": 4.485, "bond_order": 0, "charge": 0.38}, {"atoms": "Si2–F1", "group": "F", "length_ang": 1.644, "bond_order": 0.59, "charge": -0.6, "hydrogen_bonds_accepted": 0}, {"atoms": "Si2–Ge3", "group": "GeH₃", "length_ang": 2.402, "bond_order": 0.92, "charge": 0.17}, {"atoms": "Si2–Ge4", "group": "GeH₃", "length_ang": 2.393, "bond_order": 0.94, "charge": 0.18}, {"atoms": "Si2–O8", "group": "OH", "length_ang": 1.64, "bond_order": 0.8, "charge": -0.9, "hydrogen_bonds_accepted": 1}]}], "barrier": {"at_25_C_kJ_per_mol": {"ωB97M-V": 81.4, "PBE0-D3(BJ)": 83.3, "r²SCAN-D4": 79.0, "LC-ωPBE-D3(BJ)": 97.8, "ωB97M-V in C-PCM": 94.2}, "range_over_the_methods_kJ_per_mol": 18.8, "that_range_as_percent_of_ωB97M-V's_barrier": 23, "by_ωB97M-V_it_runs": "from the separate reactants to saddle 2", "its_parts_by_ωB97M-V_kJ_per_mol": {"energy_in_a_vacuum": 95.5, "the_continuum": -61.0, "zero_point_energy": 0.8, "thermal_enthalpy": -1.1, "minus_T_times_entropy": 47.3}, "the_same_rise_by_the_structures'_B3LYP-D4_kJ_per_mol": 93.5}, "rates": [{"celsius": 25, "barrier_by_ωB97M-V_kJ_per_mol": 81.4, "log10_of_the_rate_per_second_in_pure_water": {"ωB97M-V": -1.5, "PBE0-D3(BJ)": -1.8, "r²SCAN-D4": -1.0, "LC-ωPBE-D3(BJ)": -4.3, "ωB97M-V in C-PCM": -3.7}}, {"celsius": 80, "barrier_by_ωB97M-V_kJ_per_mol": 90.6, "log10_of_the_rate_per_second_in_pure_water": {"ωB97M-V": -0.5, "PBE0-D3(BJ)": -0.8, "r²SCAN-D4": -0.2, "LC-ωPBE-D3(BJ)": -3.0, "ωB97M-V in C-PCM": -2.4}}, {"celsius": 160, "barrier_by_ωB97M-V_kJ_per_mol": 104.1, "log10_of_the_rate_per_second_in_pure_water": {"ωB97M-V": 0.4, "PBE0-D3(BJ)": 0.2, "r²SCAN-D4": 0.7, "LC-ωPBE-D3(BJ)": -1.6, "ωB97M-V in C-PCM": -1.1}}], "other_minima": [{"point": "intermediate 3", "what": "an adduct", "molecules": "Ge₃SiH₁₁OF + 3 H₂O", "free_energy_at_25_C_kJ_per_mol": {"ωB97M-V": 62.8, "PBE0-D3(BJ)": 63.3, "r²SCAN-D4": 56.0, "LC-ωPBE-D3(BJ)": 66.1, "ωB97M-V in C-PCM": 64.0}, "energy_without_thermal_terms_by_ωB97M-V_kJ_per_mol": 18.5, "centre": "Si2", "centre's_charge": 0.83, "centre's_neighbours": [{"atoms": "Si2–Ge5", "group": "GeH₃, which leaves", "length_ang": 2.5, "bond_order": 0.8, "charge": 0.03}, {"atoms": "Si2–F1", "group": "F", "length_ang": 1.787, "bond_order": 0.38, "charge": -0.64, "hydrogen_bonds_accepted": 1, "angle_from_the_leaving_atom": 173}, {"atoms": "Si2–Ge3", "group": "GeH₃", "length_ang": 2.406, "bond_order": 0.92, "charge": 0.17, "angle_from_the_leaving_atom": 95}, {"atoms": "Si2–Ge4", "group": "GeH₃", "length_ang": 2.409, "bond_order": 0.92, "charge": 0.18, "angle_from_the_leaving_atom": 94}, {"atoms": "Si2–O8", "group": "OH₂", "length_ang": 1.787, "bond_order": 0.55, "charge": -0.7, "hydrogen_bonds_accepted": 0, "angle_from_the_leaving_atom": 90}]}], "ways_into_side_wells": [{"from": "the reactants' complex", "to": "intermediate 3", "point": "held point 1", "what": "No clearly lower saddle was found for this part, in which Si2–O8 forms. So B3LYP-D4 held that bond at a series of lengths, and relaxed each structure from its neighbour, starting from an arrangement that the learned potential had searched for. All of that scan lies under a minimum with the bond whole, in another arrangement, so this is that minimum, with the bond held. Any barrier between the two arrangements isn't counted.", "scan's_lengths_ang": [1.83, 1.91, 2.06, 2.21, 2.37, 2.53], "scan's_B3LYP-D4_energies_above_a_minimum_with_the_bond_whole_kJ_per_mol": [-16.4, -22.9, -29.3, -31.9, -33.1, -34.1], "free_energy_at_25_C_kJ_per_mol": {"ωB97M-V": 59.3, "PBE0-D3(BJ)": 59.8, "r²SCAN-D4": 52.5, "LC-ωPBE-D3(BJ)": 62.6, "ωB97M-V in C-PCM": 60.5}, "energy_without_thermal_terms_by_ωB97M-V_kJ_per_mol": 18.5, "note": "By ωB97M-V, with the thermal terms, it lies under a neighbouring minimum, and so is no barrier from that side.", "centre": "Si2", "centre's_charge": 0.83, "centre's_neighbours": [{"atoms": "Si2–Ge5", "group": "GeH₃, which leaves", "length_ang": 2.5, "bond_order": 0.8, "charge": 0.03}, {"atoms": "Si2–F1", "group": "F", "length_ang": 1.787, "bond_order": 0.38, "charge": -0.64, "hydrogen_bonds_accepted": 1, "angle_from_the_leaving_atom": 173}, {"atoms": "Si2–Ge3", "group": "GeH₃", "length_ang": 2.406, "bond_order": 0.92, "charge": 0.17, "angle_from_the_leaving_atom": 95}, {"atoms": "Si2–Ge4", "group": "GeH₃", "length_ang": 2.409, "bond_order": 0.92, "charge": 0.18, "angle_from_the_leaving_atom": 94}, {"atoms": "Si2–O8", "group": "OH₂", "length_ang": 1.787, "bond_order": 0.55, "charge": -0.7, "hydrogen_bonds_accepted": 0, "angle_from_the_leaving_atom": 90}]}], "net_reaction": {"about": "That bond's reaction with the neutral reagent, between separate molecules in the continuum with no explicit water, each at 1 mol/L but for water, which is pure. Against eight measured equilibria, ωB97M-V's net reactions are 28 kJ/mol (109%) too favourable for the four in which HF replaces a borate's OH, and 6 (47%) off on average for the rest.", "smiles": "F[Si]([GeH3])([GeH3])[GeH3] + O >> O[Si](F)([GeH3])[GeH3] + [GeH4]", "free_energy_at_25_C_kJ_per_mol": {"ωB97M-V": -88.3, "PBE0-D3(BJ)": -70.5, "r²SCAN-D4": -83.8, "LC-ωPBE-D3(BJ)": -78.8, "CCSD(T)": -82.4, "ωB97M-V in C-PCM": -93.2}, "energy_without_thermal_terms_by_ωB97M-V_kJ_per_mol": -70.6}, "other_saddles_or_held_points": {"about": "These are the structures' own B3LYP-D4 energies, with no thermal terms, above the reactants' complex. None is on the paths above.", "list": [{"between": ["intermediate 1", "a side reaction's product"], "is_a_saddle": true, "energy_kJ_per_mol": 66.0, "changing_bonds_ang": ["F–Si 1.86", "F–H 1.53", "O–H 1.26", "O–H 1.16"]}, {"between": ["intermediate 3", "intermediate 2"], "is_a_saddle": false, "energy_kJ_per_mol": 84.3, "changing_bonds_ang": ["Si–Ge 3.31"]}]}, "starts_in_the_search": 9271, "series": ["Si–GeH₃, with F or GeH₃ on the centre, in which what changes is the number of GeH₃ groups on the centre", "MF with three M′H₃ groups, one of which leaves, in which what changes is the elements M and M′", "Si(GeH₃)₂F–GeH₃ with each etchant"], "structures_ang": {"the separate cluster": ["F 1.258 -1.855 0.290", "Si 0.337 -0.497 0.077", "Ge -1.659 -1.155 -1.074", "Ge 1.637 1.043 -1.218", "Ge -0.161 0.382 2.250", "H -2.475 -2.159 -0.235", "H -1.324 -1.802 -2.434", "H -2.522 0.098 -1.321", "H 2.942 1.413 -0.484", "H 1.994 0.439 -2.591", "H 0.812 2.326 -1.440", "H 1.132 0.722 3.018", "H -0.990 1.671 2.082", "H -0.981 -0.627 3.080"], "the reactants' complex": ["F -2.345 -2.551 1.296", "Si -1.115 -1.463 0.980", "Ge 0.861 -2.818 1.033", "Ge -1.307 0.148 2.743", "Ge -1.682 -0.621 -1.193", "O 1.004 0.290 0.515", "O 0.308 2.871 0.063", "O 1.930 -0.012 -2.049", "O 1.075 2.561 -2.557", "H 1.883 -2.281 2.057", "H 1.543 -2.857 -0.349", "H 0.499 -4.267 1.431", "H -0.014 0.224 3.580", "H -1.599 1.554 2.181", "H -2.468 -0.235 3.691", "H -0.828 -1.285 -2.293", "H -1.503 0.904 -1.297", "H -3.164 -0.951 -1.488", "H 1.656 0.264 1.232", "H 1.642 0.000 -1.103", "H -0.658 2.931 0.119", "H 0.736 1.243 0.435", "H 1.372 1.620 -2.474", "H 1.337 -0.651 -2.473", "H 0.510 2.846 -0.907", "H 0.327 2.535 -3.173"], "saddle 1": ["F -2.144 -2.080 1.364", "Si -0.757 -1.024 0.935", "Ge 0.765 -2.880 0.968", "Ge -1.101 0.316 2.896", "Ge -1.921 -0.487 -1.093", "O 0.675 0.118 0.425", "O 0.162 2.664 -0.246", "O 1.814 -0.054 -1.882", "O 1.266 2.220 -2.514", "H 2.052 -2.549 1.768", "H 1.251 -3.227 -0.464", "H 0.194 -4.191 1.564", "H 0.238 0.700 3.578", "H -1.785 1.663 2.541", "H -1.984 -0.344 3.985", "H -1.207 0.477 -2.068", "H -3.301 0.148 -0.781", "H -2.234 -1.774 -1.901", "H 1.384 0.155 1.087", "H 1.370 -0.075 -0.959", "H -0.798 2.787 -0.303", "H 0.291 1.728 0.082", "H 1.562 1.128 -2.287", "H 1.337 -0.697 -2.431", "H 2.071 2.756 -2.616", "H 0.801 2.520 -1.646"], "intermediate 1": ["F -2.256 -2.122 1.040", "Si -0.829 -1.055 0.808", "Ge 0.661 -2.938 0.826", "Ge -1.321 0.131 2.837", "Ge -1.835 -0.359 -1.257", "O 0.638 0.098 0.500", "O 0.220 2.638 -0.092", "O 1.996 -0.009 -1.761", "O 1.440 2.369 -2.250", "H 1.921 -2.666 1.688", "H 1.195 -3.243 -0.598", "H 0.041 -4.259 1.348", "H -0.040 0.404 3.669", "H -1.921 1.531 2.536", "H -2.324 -0.575 3.783", "H -1.018 0.612 -2.139", "H -3.197 0.333 -0.994", "H -2.163 -1.587 -2.145", "H 1.293 0.080 1.216", "H 1.484 -0.068 -0.894", "H -0.731 2.781 -0.214", "H 0.316 1.680 0.209", "H 2.245 2.916 -2.258", "H 1.558 -0.626 -2.368", "H 0.900 2.582 -1.358", "H 1.727 1.350 -2.132"], "saddle 2": ["F -1.788 -2.311 -0.703", "Si -1.166 -0.820 -0.998", "Ge -1.721 0.499 0.932", "Ge -2.055 -0.099 -3.104", "Ge 0.800 2.098 -1.504", "O 0.467 -1.210 -1.083", "O 1.741 -1.570 1.176", "O 0.003 -2.381 2.887", "O 2.495 0.823 1.650", "H -2.401 -0.393 1.999", "H -2.707 1.617 0.542", "H -0.474 1.137 1.567", "H -2.451 1.386 -3.038", "H -3.315 -0.924 -3.459", "H -1.017 -0.293 -4.227", "H -0.288 3.226 -1.211", "H 1.590 2.932 -2.613", "H 1.763 2.549 -0.295", "H 2.198 1.406 0.918", "H 0.934 -0.387 -1.380", "H 1.056 -1.862 1.882", "H 1.255 -1.514 0.291", "H 0.338 -2.405 3.798", "H -0.777 -1.802 2.919", "H 3.462 0.910 1.666", "H 2.056 -0.610 1.390"], "intermediate 2": ["F -2.818 2.045 -0.302", "Si -1.627 1.018 -0.774", "Ge -0.225 2.217 -2.297", "Ge -2.714 -0.929 -1.657", "Ge -1.337 -2.049 2.185", "O -0.738 0.660 0.569", "O 2.280 -1.247 2.380", "O 3.229 1.120 -0.953", "O 1.762 0.948 1.157", "H 0.559 3.326 -1.568", "H 0.782 1.238 -2.936", "H -1.067 2.851 -3.421", "H -1.684 -2.056 -1.858", "H -3.828 -1.427 -0.717", "H -3.341 -0.589 -3.026", "H -2.108 -2.250 3.564", "H -1.913 -3.352 1.476", "H 0.019 -2.754 2.684", "H 2.890 -1.821 1.888", "H -0.996 -0.180 1.120", "H 3.632 2.000 -1.037", "H 1.450 -1.766 2.455", "H 2.687 1.018 -1.753", "H 0.784 0.891 0.886", "H 1.992 0.062 1.628", "H 2.332 1.025 0.310"], "saddle 3": ["F 2.290 0.016 2.570", "Si 0.987 0.531 1.706", "Ge -0.909 0.238 3.141", "Ge 1.463 2.806 1.106", "Ge 1.894 0.507 -2.374", "O 0.843 -0.409 0.384", "O -0.676 -2.181 -2.850", "O -3.238 -1.107 0.310", "O -0.902 -2.086 -0.270", "H -1.175 -1.259 3.406", "H -0.711 0.948 4.496", "H -2.167 0.836 2.472", "H 2.816 2.934 0.377", "H 1.511 3.696 2.367", "H 0.358 3.352 0.179", "H 1.673 1.997 -2.839", "H 1.213 -0.232 -3.606", "H 3.403 0.317 -2.789", "H -0.009 -1.516 -3.113", "H 1.294 -0.035 -0.679", "H -1.817 -1.695 -0.056", "H -0.331 -3.026 -3.181", "H -3.668 -0.709 -0.464", "H -3.143 -0.376 0.945", "H -0.180 -1.397 0.046", "H -0.820 -2.152 -1.285"], "the products' complex": ["F -3.197 1.532 -0.902", "Si -1.768 0.720 -0.928", "Ge -0.176 2.232 -1.901", "Ge -2.189 -1.317 -2.111", "Ge 2.522 -0.487 -0.419", "O 1.273 -0.727 3.115", "O 0.372 1.628 2.060", "O -1.407 0.349 0.629", "O -0.651 -2.090 1.680", "H 0.441 3.145 -0.822", "H -0.872 3.115 -2.957", "H 0.958 1.450 -2.590", "H -3.188 -2.195 -1.330", "H -0.879 -2.105 -2.298", "H -2.782 -1.014 -3.502", "H 2.553 0.986 0.020", "H 3.173 -1.359 0.670", "H 3.306 -0.644 -1.734", "H 2.134 -0.976 2.744", "H 0.620 -1.300 2.641", "H 1.041 1.976 1.448", "H 0.793 0.830 2.474", "H -0.752 0.907 1.157", "H 1.069 -0.933 -0.633", "H -1.369 -2.445 2.226", "H -1.024 -1.280 1.262"], "intermediate 3": ["F -1.459 1.118 0.408", "Si -0.674 -0.443 0.032", "Ge -1.135 -0.083 -2.303", "Ge -2.286 -1.525 1.458", "Ge 0.648 -2.531 -0.342", "O -0.932 3.588 -0.592", "O 1.023 2.855 1.164", "O 0.762 0.357 0.731", "O 3.177 -0.535 0.926", "H -1.036 -1.374 -3.148", "H -0.090 0.907 -2.878", "H -2.526 0.542 -2.573", "H -1.843 -1.387 2.937", "H -2.404 -3.041 1.176", "H -3.710 -0.926 1.366", "H 1.194 -3.267 0.921", "H 1.889 -2.434 -1.285", "H -0.273 -3.582 -1.030", "H -0.675 3.535 -1.526", "H -1.270 2.693 -0.375", "H 1.927 3.123 0.935", "H 0.435 3.289 0.497", "H 1.689 -0.059 0.787", "H 0.830 1.373 0.920", "H 3.280 -1.166 1.657", "H 3.457 -1.026 0.136"], "held point 1": ["F -1.459 1.118 0.408", "Si -0.674 -0.443 0.032", "Ge -1.135 -0.083 -2.303", "Ge -2.286 -1.525 1.458", "Ge 0.648 -2.531 -0.342", "O -0.932 3.588 -0.592", "O 1.023 2.855 1.164", "O 0.762 0.357 0.731", "O 3.177 -0.535 0.926", "H -1.036 -1.374 -3.148", "H -0.090 0.907 -2.878", "H -2.526 0.542 -2.573", "H -1.843 -1.387 2.937", "H -2.404 -3.041 1.176", "H -3.710 -0.926 1.366", "H 1.194 -3.267 0.921", "H 1.889 -2.434 -1.285", "H -0.273 -3.582 -1.030", "H -0.675 3.535 -1.526", "H -1.270 2.693 -0.375", "H 1.927 3.123 0.935", "H 0.435 3.289 0.497", "H 1.689 -0.059 0.787", "H 0.830 1.373 0.920", "H 3.280 -1.166 1.657", "H 3.457 -1.026 0.136"]}, "run_times": ["search by a learned potential (OrbMol-v2) plus a model of solvation (26 atoms): 722 s on 32 vCPUs (AMD EPYC).", "convergence of saddles, with the descents to their ends, by B3LYP-D4 in C-PCM water, in PySCF, 7 runs (26 atoms): 243 to 3,133 s each on 8 vCPUs (AMD EPYC, Intel Xeon).", "relaxation of the lowest candidates by B3LYP-D4 in C-PCM water, in PySCF, 9 runs (14 to 26 atoms): 53 to 955 s each on 8 vCPUs (AMD EPYC, Intel Xeon).", "vibrations by B3LYP-D4 in C-PCM water, in PySCF, 9 runs (26 atoms): 608 to 1,388 s each on 32 vCPUs (AMD EPYC, Intel Xeon).", "def2-TZVPD single points in PySCF, in four functionals in SMD water, and in ωB97M-V also in C-PCM and a vacuum, 17 runs (3 to 26 atoms): 18 to 1,485 s each on 4 vCPUs (AMD EPYC, Intel Xeon).", "search by a learned potential (OrbMol-v2) plus a model of solvation, 6 runs (12 to 26 atoms): 29 to 890 s each on 16 vCPUs (AMD EPYC).", "relaxed scan of a bond by B3LYP-D4 in C-PCM water, in PySCF, 2 runs (26 atoms): 537 to 710 s each on 8 vCPUs (Intel Xeon).", "vibrations by B3LYP-D4 in C-PCM water, in PySCF, 2 runs (12 to 14 atoms): 107 to 183 s each on 16 vCPUs (AMD EPYC).", "relaxation of the lowest candidates by B3LYP-D4 in C-PCM water, in PySCF, 4 runs (3 to 12 atoms): 17 to 159 s each on 4 vCPUs (AMD EPYC).", "vibrations by B3LYP-D4 in C-PCM water, in PySCF, 3 runs (3 to 12 atoms): 7 to 235 s each on 4 vCPUs (AMD EPYC, Intel Xeon).", "search by a learned potential (OrbMol-v2) plus a model of solvation, 2 runs (3 to 5 atoms): 10 to 15 s each on 4 vCPUs (AMD EPYC)."]}